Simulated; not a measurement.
{"formula": "Nb2Se3", "space_group": "P3m1", "property": "orbital make-up of the electronic states", "method": {"name": "r²SCAN+rVV10, with Löwdin's projections of the states", "program": "our DFT code", "known_error": "In our tests on 61 crystals, our DFT code and VASP agreed within 0.05 eV on a centre and 1 point on a share nine times in ten, but another choice of orbitals often changes a share by 10 to 60% of itself, and typically moves a centre by 0.1 eV, or by 0.3 for an early metal's d and 0.7 for a metal's p."}, "notes": ["Our DFT code projects the states on free atoms' orbitals, made orthogonal by Löwdin's method, and our own script averages over energy, so counts and shares are approximate.", "A shell's centre is the mean energy of the middle 80% of its filled states, over all its element's atoms, and its marks are the means around their 10% and 90% points. Its count includes its share of the bonds, so a formally empty shell has one too.", "Energies are from the Fermi level, and states are counted down to −17 eV. A shell may have gaps between its marks, so its centre is a mean and needn't be a level. Weight in a distant band can pull a mark far out, and the centre too.", "Densities of states are of both spins, and are converged to about 5%, except beside narrow peaks and in dips. Those at the Fermi level are averaged over about 0.1 eV, so beside a steep edge they take in its tail.", "The rest of the states lies in shells that aren't named, such as most elements' outer s, or in no orbital, as between the atoms. Most metals' empty p shells aren't projected on, so their neighbours' counts and shares take in part of that weight.", "These states are calculated without spin–orbit coupling, which would split Se 4p."], "caution": "The crystal's structure or ground state is in some doubt; see the notes after the results.", "structure": {"cell": {"a": 3.438, "c": 9.92}, "sites": [["Nb", "1a", 0, 0, 0], ["Nb", "1a", 0, 0, 0.3508], ["Se", "1b", "1/3", "2/3", 0.1703], ["Se", "1b", "1/3", "2/3", 0.8311], ["Se", "1c", "2/3", "1/3", 0.5179]], "relaxed_in": "r²SCAN+rVV10", "starting_structure": "a calculated one from the Materials Project"}, "values": {"filled_shells": {"Nb 4d": {"electrons_per_atom": 4.3, "centre_eV": -3.04, "lower_mark_eV": null, "upper_mark_eV": -0.6}, "Se 4p": {"electrons_per_atom": 4.3, "centre_eV": -4.05, "lower_mark_eV": -6.6, "upper_mark_eV": -1.7}}, "states_at_the_fermi_level_per_eV_per_atom": 0.46, "mean_states_per_eV_per_atom_in_ranges_from_the_fermi_level": {"−1.5 to 0 eV": 0.52, "−0.3 to 0 eV": 0.33, "0 to 0.3 eV": 0.46, "0 to 1.5 eV": 0.4}, "shares_at_the_fermi_level_percent": {"Nb 4d": 82, "Se 4p": 15, "the rest": 3}, "states_at_the_fermi_level_per_eV_per_atom_of_its_element": {"Nb 4d": 0.94, "Se 4p": 0.12}}, "ground_state": {"method": "r²SCAN+rVV10", "program": "our DFT code", "energy_above_hull_meV_per_atom": 94, "magnetic_order": "ferromagnetic", "kind_of_order_is_decided_in_this_method": false}, "notes_on_the_results": {"notes": ["Part of Nb 4d lies far down, among the s bands, which pull its lower mark down to −8.5 eV, so that isn't given as a value.", "Within 1.5 eV of the Fermi level the density of states, per eV and atom and averaged over about 0.1 eV, is highest (0.87) at −1.15 eV. It stays above half of that from −1.33 to −0.38 eV. Within 1.5 eV of the Fermi level it is lowest (0.19) at the lower end of that range.", "The remaining notes are on the crystal's structure and ground state.", "The crystal's relaxation moved far from the starting structure.", "Another structure of this formula, a measured one (COD 2107255) in space group P2_1/m, lies 65 meV per atom below the crystal.", "The magnetic order is undecided, since the lowest states are too close to rank with confidence. DFT often gives a metal weak moments that the real one lacks, so this one's may not be real."]}, "run_times": {"this_property": ["Our DFT code, r²SCAN+rVV10 single point with density of states, 2 runs (5 atoms, 3,388-point k-mesh for the density of states, spin-polarised): 59 s (576 k-points) and 1.7 min (1,944 k-points) on 16 vCPUs (Intel Xeon)."]}}